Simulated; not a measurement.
{"formula": "Ca5Sn2Sb", "space_group": "I4/mcm", "property": "altermagnetism and spin splitting", "method": {"name": "r²SCAN", "program": "dft", "known_error": "Its classing of a given order agreed with a second analysis for all 137 antiferromagnets in our tests, so it is as sure as the calculated order and structure."}, "notes": ["These values belong to the calculated collinear order, which may well not be the real one, and another order would have others.", "The values leave out spin–orbit coupling.", "The remaining notes are on the crystal's structure and ground state.", "r²SCAN can choose the wrong magnetic order, or give one to a crystal that really has none."], "caution": "The crystal's structure or ground state is in some doubt; see the notes after the results.", "values": {"is_altermagnet": false, "largest_spin_moment_within_a_sphere_μB": 0.05}, "structure": {"cell": {"a": 8.151, "c": 15.023}, "sites": [["Ca", "4c", 0, 0, 0], ["Ca", "16l", 0.168, 0.668, 0.1454], ["Sn", "8h", 0.3731, 0.8731, 0], ["Sb", "4a", 0, 0, 0.25]], "relaxed_in": "r²SCAN", "starting_structure": "a calculated one from the Alexandria database"}, "ground_state": {"method": "r²SCAN", "program": "dft", "energy_above_hull_meV_per_atom": 10, "magnetic_order": "antiferromagnetic"}, "notes_on_the_results": {"notes": ["In the calculated order, spins are parallel out to 4.29 Å, and opposed in all of the Ca2–Ca2 pairs at 4.37 Å and in none of the Sb–Sb pairs at 5.76 Å. An element's sites are numbered as they come in the structure. The real crystal's pattern can be another.", "It isn't an altermagnet, since a translation takes one spin's atoms to the other's, which makes the two spins' bands the same at every k-point. None of the orders that were searched is one.", "The remaining notes are on the crystal's structure and ground state.", "The ground state's band edges weren't searched for again with spin–orbit coupling, so its gap with that may be too wide.", "In r²SCAN, a gap as narrow as this crystal's is often half the real one, or less."]}}